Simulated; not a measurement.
{"formula": "KThCl5", "space_group": "C2/c", "property": "orbital make-up of the electronic states", "method": {"name": "r²SCAN+rVV10, with Löwdin's projections of the states", "program": "our DFT code", "known_error": "In our tests on 61 crystals, our DFT code and VASP agreed within 0.05 eV on a centre and 1 point on a share nine times in ten, but another choice of orbitals often changes a share by 10 to 60% of itself, and typically moves a centre by 0.1 eV, or by 0.3 for an early metal's d and 0.7 for a metal's p."}, "notes": ["Our DFT code projects the states on free atoms' orbitals, made orthogonal by Löwdin's method, and our own script averages over energy, so counts and shares are approximate.", "A shell's centre is the mean energy of the middle 80% of its filled states, over all its element's atoms, and its marks are the means around their 10% and 90% points. Its count includes its share of the bonds, so a formally empty shell has one too.", "Energies are from the valence-band top, and states are counted down to −12 eV, or −17 for K 3p, Th 6d and Cl 3p. A shell may have gaps between its marks, so its centre is a mean and needn't be a level. Weight in a distant band can pull a mark far out, and the centre too.", "The shares of the highest filled and the lowest empty state are means over any states that are degenerate with them. Those within 0.3 eV can differ, since a flatter band nearby can outweigh that state.", "In reality the 5f states of Th are much changed by spin–orbit coupling and by correlation, which are left out, so their figures are only a rough guide.", "The rest of the states lies in shells that aren't named, such as most elements' outer s, or in no orbital, as between the atoms. Most metals' empty p shells aren't projected on, so their neighbours' counts and shares take in part of that weight.", "The d shell of Th is wide enough to take in part of the neighbours' states, so its weight in the filled states can be too high.", "The f shell of Th is empty in the free atom, so its count is mixed in from other states, and its weight in the filled states depends much on the projection.", "r²SCAN puts the empty f levels of Th too low, so their share of the lowest empty states can be too high.", "These states are calculated without spin–orbit coupling, which would split Th 5f and Th 6d.", "The remaining notes are on the crystal's structure and ground state.", "The gap of a halide in r²SCAN+rVV10 is typically 25 to 35% too narrow, by our tests.", "With spin–orbit coupling a gap in r²SCAN+rVV10 is usually too narrow, so it needn't be nearer the real one than the gap without."], "caution": "The crystal's structure or ground state is in some doubt; see the notes after the results.", "structure": {"cell": {"a": 11.619, "b": 7.928, "c": 10.946, "beta": 113.57}, "sites": [["K", "4e", 0, 0.4852, 0.25], ["Th", "4a", 0, 0, 0], ["Cl", "4e", 0, 0.0699, 0.25], ["Cl", "8f", 0.0976, 0.306, 1.0139], ["Cl", "8f", 0.2218, 0.1378, 0.6283]], "relaxed_in": "r²SCAN+rVV10", "starting_structure": "a calculated one from the Alexandria database"}, "values": {"filled_shells": {"K 3p": {"electrons_per_atom": 6.0, "centre_eV": -11.17, "lower_mark_eV": -11.2, "upper_mark_eV": -11.1}, "Th 6d": {"electrons_per_atom": 2.0, "centre_eV": null, "lower_mark_eV": null, "upper_mark_eV": -0.9}, "Th 5f": {"electrons_per_atom": 0.6, "centre_eV": -0.8, "lower_mark_eV": -1.9, "upper_mark_eV": -0.3}, "Cl 3p": {"electrons_per_atom": 5.4, "centre_eV": -1.12, "lower_mark_eV": -2.4, "upper_mark_eV": -0.2}}, "shares_within_0.3_eV_of_the_valence_band_top_percent": {"Cl 3p": 96, "Th 5f": 2, "Th 6d": 1, "the rest": 1}, "shares_within_0.3_eV_of_the_conduction_band_bottom_percent": {"Th 5f": 85, "Th 6d": 9, "Cl 3p": 3, "the rest": 3}, "shares_of_the_highest_filled_state_percent": {"Cl 3p": 99, "Th 6d": 1}, "shares_of_the_lowest_empty_state_percent": {"Th 5f": 94, "Cl 3p": 2, "the rest": 5}}, "ground_state": {"method": "r²SCAN+rVV10", "program": "our DFT code", "energy_above_hull_meV_per_atom": 117, "magnetic_order": "none"}, "notes_on_the_results": {"notes": ["Part of Th 6d lies far down, among the s bands, which pull its lower mark down to −13.4 eV, and can pull its centre too, which comes out at −3.73 eV, so neither is given as a value.", "The highest energy at which K 3p holds most of the states is −11.05 eV, and the next band begins 7.40 eV above that.", "The remaining notes are on the crystal's structure and ground state.", "The crystal's relaxation moved far from the starting structure.", "The crystal lies 117 meV per atom above another structure of this formula, one from our own calculations in space group C2/c too but with its atoms arranged differently."]}, "run_times": {"this_property": ["Our DFT code, r²SCAN+rVV10 single point with density of states (14 atoms, 4×4×4 k-mesh, 9×9×9 k-mesh for the density of states): 75 s on 16 vCPUs (Intel Xeon)."]}}